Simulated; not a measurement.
{"formula": "Na3GaBr4", "space_group": "Cmmm", "property": "Bader charges", "method": {"name": "r²SCAN+rVV10, with Bader's analysis of the density", "program": "our DFT code", "known_error": "In our tests on over 100 crystals, our DFT code's and VASP's mean charges of an element differed by 0.01 e in the median, and by about 0.3 e at most, in perchlorates, where our DFT code's match a calculation with all the electrons."}, "notes": ["A Bader charge is not an oxidation state: in a salt it's usually smaller, and in an alloy it also counts how the atoms share the space.", "Our own script averages the atoms' charges, and gives any maximum of the density on a bond between two like atoms of a non-metal or metalloid to those atoms.", "The remaining notes are on the crystal's structure and ground state.", "The gap of a halide in r²SCAN+rVV10 is typically 25 to 35% too narrow, by our tests."], "values": {"mean_charges_e": {"Na": 0.88, "Ga": 0.65, "Br": -0.82}, "mean_basin_volumes_Å3": {"Na": 9.7, "Ga": 23.0, "Br": 40.9}}, "structure": {"cell": {"a": 8.517, "b": 12.001, "c": 4.222}, "sites": [["Na", "2a", 0, 0, 0], ["Na", "4f", 0.25, 0.25, 0.5], ["Ga", "2b", 0.5, 0, 0], ["Br", "4h", 0.2378, 0, 0.5], ["Br", "4i", 0, 0.2443, 0]], "relaxed_in": "r²SCAN+rVV10", "starting_structure": "a calculated one from the Alexandria database"}, "ground_state": {"method": "r²SCAN+rVV10", "program": "our DFT code", "energy_above_hull_meV_per_atom": 65, "magnetic_order": "none"}, "run_times": {"this_property": ["Our DFT code, r²SCAN+rVV10 single point with Bader charges (8 atoms, 180 k-points): 19 s on 4 vCPUs (Intel Xeon)."]}}